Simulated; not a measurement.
{"formula": "Ba5SrGa4", "space_group": "C2/m", "property": "magnetic ground state among collinear orders", "method": {"name": "r²SCAN", "program": "dft", "known_error": "On metals with no moment on V to Ni or in an f shell in our tests, it told rightly whether a magnet has a net moment or is an antiferromagnet in 4 of 7, gave moments to 7 of 18 that have no magnetic order, and made weak magnets' moments several times too large. Its competing phases and elements may have used any of our builds. Put on one zero, their energies agreed within 0.13 meV per atom in nine of ten, but about one magnetic run in fifty ended in another state."}, "notes": ["The moments are spins alone, and a site's is that within a sphere whose radius is about 0.4 of its atom's shortest bond.", "A label such as Ba1 counts that element's sites, in the structure's order.", "The polarisation is averaged over about 0.1 eV."], "caution": "Some of these results are doubtful; see the notes after them.", "values": {"magnetic_order": "ferromagnetic", "kind_of_order_is_decided_in_this_method": false, "net_moment_μB_per_formula_unit": 1.31, "magnetisation_T": 0.035, "site_moments_μB": {"Ba1": 0.05, "Ba2": 0.04, "Sr": 0.04, "Ga2": 0.05}, "spin_polarisation_at_fermi_level_percent": 13, "list_of_orders": [{"order": "parallel spins", "energy_meV_per_magnetic_atom": 0}, {"order": "no moments", "energy_meV_per_magnetic_atom": 18.9}]}, "structure": {"cell": {"a": 22.797, "b": 4.435, "c": 8.93, "beta": 106.81}, "sites": [["Ba", "2a", 0, 0, 0], ["Ba", "4i", 0.314, 0, 0.9011], ["Ba", "4i", 0.34, 0, 0.4459], ["Sr", "2c", 0, 0, 0.5], ["Ga", "4i", 0.125, 0, 0.8113], ["Ga", "4i", 0.4388, 0, 0.2202]], "relaxed_in": "r²SCAN", "starting_structure": "a calculated one from the Alexandria database"}, "ground_state": {"method": "r²SCAN", "program": "dft", "energy_above_hull_meV_per_atom": 67}, "notes_on_the_results": {"notes": ["By their coarse meshes of k-points, the list's energies can be several meV off.", "The magnetic order is undecided, since a rougher run with opposed spins, which are slight within the atomic spheres, ended near or below parallel spins and wasn't followed up. The values are for the lowest of the other states. DFT often gives a metal weak moments that the real one lacks, so this one's may not be real.", "No state is clearly lower than this one, of those found from seven collinear starts. The list's distances and energies, per magnetic atom, are from rougher runs with fewer k-points, on the structure relaxed from parallel spins. With the two compared states relaxed and with the full k-points, the best other state lies 18.7 meV per magnetic atom higher. Most of the moment lies outside the spheres of the atoms that count as magnetic, so these energies aren't couplings between those atoms' spins. One rougher run, whose opposed spins are slight within the atomic spheres, ended 3.2 meV per magnetic atom above parallel spins, and isn't counted among the other states. So parallel spins may lead by less or not at all. The atoms that count as magnetic here are all of the Ba, all of the Sr and half of the Ga."]}}